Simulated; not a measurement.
{"formula": "KCoTaSe3", "space_group": "P2_1/m", "property": "altermagnetism and spin splitting", "method": {"name": "r²SCAN", "program": "dft", "known_error": "Its classing of a given order agreed with a second analysis for all 137 antiferromagnets in our tests, so it is as sure as the calculated order and structure."}, "notes": ["These values belong to the calculated collinear order, which may well not be the real one, and another order would have others.", "The values leave out spin–orbit coupling.", "The remaining notes are on the crystal's structure and ground state.", "r²SCAN can give a metal moments that are too large, or that the real one lacks, and can choose the wrong order.", "r²SCAN puts the magnetic metals Cr, Fe and Co too low in energy beside many of their compounds, so this crystal's energy above the hull may be too high."], "caution": "The crystal's structure or ground state is in some doubt; see the notes after the results.", "structure": {"cell": {"a": 8.592, "b": 3.661, "c": 9.703, "beta": 115.23}, "sites": [["K", "2e", 0.2505, 0.25, 0.2661], ["Co", "2e", 0.0862, 0.25, 0.6079], ["Ta", "2e", 0.707, 0.25, 0.1785], ["Se", "2e", 0.1006, 0.25, 0.8575], ["Se", "2e", 0.5372, 0.25, 0.8679], ["Se", "2e", 0.7722, 0.25, 0.4568]], "relaxed_in": "r²SCAN", "starting_structure": "a calculated one from the Alexandria database"}, "values": {"is_altermagnet": false, "largest_spin_moment_within_a_sphere_μB": 1.58}, "ground_state": {"method": "r²SCAN", "program": "dft", "energy_above_hull_meV_per_atom": 24, "magnetic_order": "antiferromagnetic", "kind_of_order_is_decided_in_this_method": false}, "notes_on_the_results": {"notes": ["In the calculated order, spins are parallel out to 7.32 Å, and opposed in all of the Co–Co pairs at 8.10 Å and in all at 8.43 Å. The real crystal's pattern can be another.", "It isn't an altermagnet, since a translation takes one spin's atoms to the other's, which makes the two spins' bands the same at every k-point. None of the orders that were searched is one.", "The remaining notes are on the crystal's structure and ground state.", "The magnetic order is undecided, since the lowest states are too close to rank with confidence.", "The ground state's bands, in r²SCAN, touch or overlap only slightly, and that functional can close a real gap."]}}